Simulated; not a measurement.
{"formula": "W7Mo4Cr", "space_group": "P1", "property": "orbital make-up of the electronic states", "method": {"name": "r²SCAN, with Löwdin's projections of the states", "program": "our DFT code", "known_error": "In our tests on 61 crystals, our DFT code and VASP agreed within 0.05 eV on a centre and 1 point on a share nine times in ten, but another choice of orbitals often changes a share by 10 to 60% of itself, and typically moves a centre by 0.1 eV, or by 0.3 for an early metal's d and 0.7 for a metal's p."}, "notes": ["Our DFT code projects the states on free atoms' orbitals, made orthogonal by Löwdin's method, and our own script averages over energy, so counts and shares are approximate.", "A shell's centre is the mean energy of the middle 80% of its filled states, over all its element's atoms, and its marks are the means around their 10% and 90% points. Its count includes its share of the bonds, so a formally empty shell has one too.", "Energies are from the Fermi level, and states are counted down to −17 eV. A shell may have gaps between its marks, so its centre is a mean and needn't be a level. Weight in a distant band can pull a mark far out, and the centre too.", "Densities of states are of both spins, and are converged to about 5%, except beside narrow peaks and in dips. Those at the Fermi level are averaged over about 0.1 eV, so beside a steep edge they take in its tail.", "The rest of the states lies in shells that aren't named, such as most elements' outer s, or in no orbital, as between the atoms. Most metals' empty p shells aren't projected on, so their neighbours' counts and shares take in part of that weight.", "These states are calculated without spin–orbit coupling, which would split W 5d.", "The remaining notes are on the crystal's structure and ground state.", "r²SCAN puts the magnetic metals Cr, Fe and Co too low in energy beside many of their compounds, so one that has been made can seem unstable, most of all where that element is among its competing phases.", "r²SCAN can give a metal moments that are too large, or that the real one lacks, and can choose the wrong order."], "values": {"filled_shells": {"W 5d": {"electrons_per_atom": 4.9, "centre_eV": -3.1, "lower_mark_eV": -5.2, "upper_mark_eV": -1.2}, "Mo 4d": {"electrons_per_atom": 5.2, "centre_eV": -3.07, "lower_mark_eV": -5.2, "upper_mark_eV": -1.2}, "Cr 3d": {"electrons_per_atom": 5.0, "centre_eV": -2.31, "lower_mark_eV": -4.2, "upper_mark_eV": -0.8}}, "states_at_the_fermi_level_per_eV_per_atom": 0.45, "mean_states_per_eV_per_atom_in_ranges_from_the_fermi_level": {"−1.5 to 0 eV": 0.57, "−0.3 to 0 eV": 0.45, "0 to 0.3 eV": 0.48, "0 to 1.5 eV": 0.8}, "shares_at_the_fermi_level_percent": {"W 5d": 45, "Mo 4d": 29, "Cr 3d": 11, "the rest": 14}, "states_at_the_fermi_level_per_eV_per_atom_of_its_element": {"W 5d": 0.35, "Mo 4d": 0.39, "Cr 3d": 0.59}}, "structure": {"cell": {"a": 2.726, "b": 7.707, "c": 9.298, "alpha": 106.05, "beta": 95.62, "gamma": 89.99}, "sites": [["W", "1a", 0, 0, 0], ["W", "1a", 0.0839, 0.5781, 0.2472], ["W", "1a", 0.1715, 0.1644, 0.5002], ["W", "1a", 0.2547, 0.7473, 0.751], ["W", "1a", 0.7487, 0.2481, 0.2469], ["W", "1a", 0.8323, 0.8308, 0.5002], ["W", "1a", 0.9153, 0.4132, 0.7536], ["Mo", "1a", 0.4181, 0.9138, 0.2495], ["Mo", "1a", 0.5003, 0.4971, 0.5002], ["Mo", "1a", 0.5875, 0.0835, 0.7531], ["Mo", "1a", 0.6691, 0.6609, 0.0002], ["Cr", "1a", 0.3356, 0.3306, 0.0006]], "relaxed_in": "r²SCAN", "starting_structure": "a calculated one from the Alexandria database"}, "ground_state": {"method": "r²SCAN", "program": "our DFT code", "energy_above_hull_meV_per_atom": 56, "magnetic_order": "antiferromagnetic"}, "notes_on_the_results": {"notes": ["Within 1.5 eV of the Fermi level the density of states, per eV and atom and averaged over about 0.1 eV, is highest (1.08) at the lower end of that range. Within 1.5 eV of the Fermi level it is lowest (0.40) at −0.60 eV."]}, "run_times": {"this_property": ["Our DFT code, r²SCAN single point with density of states (24 atoms, 140 k-points, 864-point k-mesh for the density of states, spin-polarised): 23 min on 16 vCPUs (AMD EPYC)."]}}